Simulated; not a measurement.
{"formula": "BaCaMnS3", "space_group": "Cmcm", "property": "magnetic ordering temperature, exchange couplings and magnons", "method": {"name": "r²SCAN linear response, with a classical Monte Carlo", "program": "The DFT code and UppASD 6.0.2", "known_error": "On insulators it came within a fifth of the measured ordering temperature for 10 of 16 in our first test, but within a quarter for only 3 of 11 in a second, where it gave 0.5 to 5 times the measured one."}, "notes": ["The spins are turned slightly, with all the electrons free to relax, and the energy is mapped on E = −Σ J e·e over pairs of unit vectors, so a positive J favours parallel spins.", "The magnons are from linear spin-wave theory without anisotropy.", "The response is on a k-mesh of 40 points, with 252 empty bands and a smearing of 0.05 eV.", "The Curie–Weiss temperature is much rougher than an ordering temperature, and can have the wrong sign where couplings compete.", "A coupling's neighbours are the number of such pairs that an atom of its first site has, on average.", "With the same couplings, quantum spins S would have mean-field and Curie–Weiss temperatures (S + 1)/S times as large as these classical ones.", "For Cr, Mn, Fe and Ni, r²SCAN's couplings are about 1.1 to 1.7 times too strong (judging by Alaei et al., arXiv:2504.15764). Classical spins order too low, which partly hides that in the temperature.", "The remaining notes are on the crystal's structure and ground state.", "Without a U, the gap in r²SCAN+rVV10 of a compound with moments on an open d shell can be several times too narrow.", "r²SCAN+rVV10 can choose the wrong magnetic order, or give one to a crystal that really has none."], "structure": {"cell": {"a": 4.116, "b": 13.625, "c": 10.521}, "sites": [["Ba", "4c", 0, 0.2537, 0.25], ["Ca", "4a", 0, 0, 0], ["Mn", "4c", 0, 0.5309, 0.25], ["S", "4c", 0, 0.9342, 0.25], ["S", "8f", 0, 0.3661, 0.5704]], "relaxed_in": "r²SCAN+rVV10", "starting_structure": "a calculated one from the Open Quantum Materials Database"}, "values": {"neel_temperature_K": null, "mean_field_temperature_K": 218, "curie_weiss_temperature_K": -304, "model_keeps_the_order": true, "magnon_bandwidth_meV": 28, "fastest_magnon_speed_km_per_s": 17, "slowest_magnon_speed_km_per_s": 1.3, "mean_spins_with_what_they_induce_μB": {"Mn": 4.9}, "chief_couplings": [{"pair": "Mn–Mn", "distance_Å": 4.12, "neighbours": 2, "spins": "opposed", "J_meV": -25.5}, {"pair": "Mn–Mn", "distance_Å": 5.33, "neighbours": 2, "spins": "parallel", "J_meV": -4.6}, {"pair": "Mn–Mn", "distance_Å": 6.73, "neighbours": 4, "spins": "opposed", "J_meV": -3.6}, {"pair": "Mn–Mn", "distance_Å": 7.12, "neighbours": 4, "spins": "half opposed", "J_meV": -0.5}]}, "ground_state": {"method": "r²SCAN+rVV10", "program": "dft", "energy_above_hull_meV_per_atom": 40, "magnetic_order": "antiferromagnetic"}, "notes_on_the_results": {"notes": ["In this calculation it is an insulator.", "All of one atom's couplings add up to: Mn +56.6 meV. In such a sum each counts as positive where it favours this order. The model fades them out between 7 and 14 Å, and each sum is of the faded ones, though the chief couplings are given whole. In the model, parallel spins lie 68 meV per spin above this order, with the structure held.", "In the model this order is stable against every small turn, so no spiral, canting or other order lies lower.", "In a classical Monte Carlo (UppASD) it orders at 43 K, against 218 K in mean field. In one direction the order has next to no stiffness, so the Monte Carlo's figure depends much on the shape of the sample that was simulated, and isn't given as a value."]}, "run_times": {"this_property": ["r²SCAN single point (24 atoms, 36 k-points, spin-polarised, light settings): 12 s on 16 vCPUs (AMD EPYC).", "r²SCAN single point with exchange couplings (24 atoms, 40 k-points, spin-polarised): 4.7 min on 16 vCPUs (AMD EPYC).", "UppASD, classical Heisenberg Monte Carlo temperature scan with the model's ground state and spin waves (4 spins and 172 couplings per cell, supercells of some thousands of spins): 37 s on 16 vCPUs (Intel Xeon).", "Together these used 88 vCPU-minutes."]}}